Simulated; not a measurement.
{"formula": "Ca3ZnSc3S8", "space_group": "R-3m", "property": "plasma frequency and Fermi velocity", "method": {"name": "r²SCAN", "program": "The DFT code and BoltzTraP2 26.3.1", "known_error": "In our tests on 28 metals, its plasma frequencies missed the measured ones by 13% in the median and were mostly too high, most of all in the magnets Fe and FeSn, at 1.7 and 2.6 times the measured."}, "notes": ["BoltzTraP2 interpolated the bands from 85 irreducible k-points. The sums over the Fermi surface are at 300 K, without spin–orbit coupling. The plasma frequency is Drude's, unscreened. All electrons are taken to have one mean free path λ, which isn't calculated. Correlations that make electrons heavier are left out."], "values": {"plasma_frequency_eV": 2.44, "rms_fermi_velocity_1e5_m_per_s": 4.53, "resistivity_times_mean_free_path_1e-16_ohm_m2": 37.6, "lowest_plasma_frequency_eV": 2.29, "highest_plasma_frequency_eV": 2.51, "resistivity_times_mean_free_path_along_best_axis_1e-16_ohm_m2": 36.3, "resistivity_times_mean_free_path_along_worst_axis_1e-16_ohm_m2": 40.6}, "structure": {"cell": {"a": 7.531, "c": 19.174}, "sites": [["Ca", "9d", 0.5, 0, 0.5], ["Zn", "3a", 0, 0, 0], ["Sc", "9e", 0.5, 0, 0], ["S", "6c", 0, 0, 0.2566], ["S", "18h", 0.1658, 0.8342, 0.0742]], "relaxed_in": "r²SCAN", "starting_structure": "a calculated one from the Alexandria database"}, "ground_state": {"method": "r²SCAN", "program": "dft", "energy_above_hull_meV_per_atom": 95, "magnetic_order": "none"}, "notes_on_the_results": {"notes": ["The plasma frequency is 2.51 eV in the ab plane and 2.29 along c, with a root mean square of 2.44. On their own k-mesh, these sums have 0.23 states per eV and atom at the Fermi level.", "The resistivity times λ is 36.3 × 10⁻¹⁶ Ω m² in the ab plane and 40.6 along c, with a harmonic mean of 37.6.", "The remaining notes are on the crystal's structure and ground state.", "The ground state's Fermi level lies about 0.5 eV above a gap of about 1.3 eV, with 1 electron between them for every 15 atoms."]}, "run_times": {"this_property": ["r²SCAN single point with band energies, 3 runs (15 atoms, 162 k-points): from 7 s (bands at 32 k-points) to 24 s (bands at 320 k-points) on 16 vCPUs, summing to 42 s.", "BoltzTraP2, band interpolation and Boltzmann transport, 2 runs (15 atoms, 3 bands): 2 s (32 irreducible k-points) and 3 s (85 irreducible k-points) on 4 vCPUs (AMD EPYC).", "Together these used 12 vCPU-minutes."]}}